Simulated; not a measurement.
{"formula": "Li4FePtO6", "space_group": "C2", "property": "relaxed structure and formation energy", "method": {"name": "r²SCAN+U (U = 2.5 eV on Fe)", "program": "our DFT code", "known_error": "On oxides and halides with a U in our tests, it missed measured formation enthalpies by 0.03 eV per atom and volumes by 1% on average. Its competing phases and elements may have used any of our builds. Put on one zero, their energies agreed within 0.13 meV per atom in nine of ten, but about one magnetic run in fifty ended in another state."}, "notes": ["A learned potential took the relaxation's first steps, and DFT finished it. No distortion of lower symmetry was looked for, except any that an order of spins or orbitals brings, so the crystal may be unstable against one.", "The values with spin–orbit coupling rest on a further run, with no atom moved and the spins started along c. All the others leave it out. In our tests on six compounds, our DFT code and VASP differed by 0.01 eV per atom on average in the coupling's effect on the formation energy.", "The hull is built from a list of measured and predicted phases of these elements, in the same method. Most of those were relaxed by a learned potential and then loosely by DFT, which in a few left the potential's cell as it was.", "The energies of the metals with a U, and of O₂, F₂ and Cl₂, each have a shift that is fitted to measured formation enthalpies.", "The states at the Fermi level are averaged over about 0.1 eV.", "A label such as Li1 counts that element's sites, in the structure's order.", "The formation energy is relative to bcc Li, Fe's fitted energy, fcc Pt and O₂'s fitted energy.", "Our list of phases has no other structure of this formula, so none was compared.", "r²SCAN+U can choose the wrong magnetic order, or give one to a crystal that really has none."], "caution": "Some of these results are doubtful; see the notes after them.", "values": {"formation_energy_eV_per_atom": -1.71, "energy_above_hull_meV_per_atom": 5, "band_gap_eV": 0.0, "states_at_fermi_level_per_eV_per_atom": 0.41, "unenhanced_sommerfeld_coefficient_mJ_per_K2_per_mol_of_atoms": 0.97, "density_g_per_cm3": 5.81, "volume_Å3_per_atom": 8.92, "magnetic_order": "ferromagnetic", "kind_of_order_is_decided_in_this_method": true, "net_moment_μB_per_formula_unit": 4.0, "formation_energy_with_spin_orbit_eV_per_atom": -1.72, "band_gap_with_spin_orbit_eV": 0.0, "states_at_fermi_level_with_spin_orbit_per_eV_per_atom": 0.42, "dimensions_of_bonding": 3, "is_polar": true, "nearest_neighbours_Å": {"Fe–O": 1.98, "Pt–O": 2.0, "Li–O": 2.06}, "neighbours": {"Li1, Li2 and Li3": "6 O at 2.06 to 2.18 Å [LiO₆ octahedron, angles 85 to 96°]", "Li4": "6 O at 2.10 Å [LiO₆ octahedron, angles 85 to 95°]", "Fe": "6 O (2 at 1.98, 2 at 1.99 and 2 at 2.01 Å) [FeO₆ octahedron, angles 85 to 92°]", "Pt": "6 O (4 at 2.00 and 2 at 2.01 Å) [PtO₆ octahedron, angles 85 to 92°]", "O1, O2 and O3": "1 Pt at 2.00 to 2.01 Å, 1 Fe at 1.98 to 2.01 Å and 4 Li at 2.06 to 2.18 Å"}, "shortest_distances_of_other_pairs_Å": {"Li–Li": 2.84, "Li–Pt": 2.92, "Li–Fe": 2.92, "Fe–Pt": 2.94}, "lowest_mixture_of_other_formulas": [{"formula": "Li2FeO3", "space_group": "P-1", "share_of_atoms": 0.5, "formation_energy_eV_per_atom": -1.86, "structure_is_from": "the Materials Project"}, {"formula": "Li2PtO3", "space_group": "C2", "share_of_atoms": 0.5, "formation_energy_eV_per_atom": -1.569, "structure_is_from": "the Materials Project"}], "energy_above_that_mixture_meV_per_atom": 5}, "structure": {"cell": {"a": 5.093, "b": 8.829, "c": 5.061, "beta": 109.78}, "sites": [["Li", "2a", 0, 0, 0], ["Li", "2a", 0, 0.322, 0], ["Li", "2a", 0, 0.6632, 0], ["Li", "2b", 0, 0.1615, 0.5], ["Fe", "2b", 0, 0.4931, 0.5], ["Pt", "2b", 0, 0.8274, 0.5], ["O", "4c", 0.2299, 0.6606, 0.7349], ["O", "4c", 0.2453, 0.487, 0.2698], ["O", "4c", 0.2478, 0.8356, 0.2646]], "relaxed_in": "r²SCAN+U (U = 2.5 eV on Fe)", "before_relaxation": {"source": "a calculated one from the Open Quantum Materials Database", "space_group": "C2", "cell": {"a": 5.078, "b": 8.786, "c": 5.054, "beta": 109.81}, "sites": [["Li", "2a", 0, 0, 0], ["Li", "2a", 0, 0.3207, 0], ["Li", "2a", 0, 0.6599, 0], ["Li", "2b", 0, 0.1601, 0.5], ["Fe", "2b", 0, 0.4931, 0.5], ["Pt", "2b", 0, 0.8268, 0.5], ["O", "4c", 0.2342, 0.6585, 0.7387], ["O", "4c", 0.2449, 0.4881, 0.2641], ["O", "4c", 0.2497, 0.834, 0.2631]]}}, "notes_on_the_results": {"notes": ["Through their 6 O, Li1 to Li3 each share edges with 8 Li, 2 Fe and 2 Pt, and corners with 2 Li (Li–O–Li 174 to 175°), 2 Fe and 2 Pt. Through its 6 O, Li4 shares edges with 6 Li, 3 Fe and 3 Pt, and corners with 6 Li (Li–O–Li 174 to 175°). Through its 6 O, Fe shares edges with 9 Li and 3 Pt, and corners with 6 Li. Through its 6 O, Pt shares edges with 9 Li and 3 Fe, and corners with 6 Li.", "Occupations of the d shells' natural orbitals, out of 1 for each spin, with U = 2.5 eV on Fe: Fe, majority 1.00 × 3, 0.96, 0.93 and minority 0.30, 0.29, 0.11 × 2, 0.10.", "The electrons with a U may settle in several states, and this is the lowest that a search found in this cell.", "Its Fermi level lies about 0.3 eV below a gap of about 1.8 eV, with 1 hole between them for every 12 atoms.", "The crystal comes out as a metal with its U, which suits insulators: a U favours moments, and an order of charges or orbitals that would open a gap can be missed."]}, "run_times": {"relaxation_and_ground_state": ["The learned potential PET-OMat, first guess at the structure, which DFT may not use (12 atoms): 8 s on 4 vCPUs (Intel Xeon).", "Our DFT code, r²SCAN+U single point, 9 runs (12 atoms): from 10 s (60 k-points, spin-polarised, light settings) to 35 s (100 k-points, spin-polarised) on 4 vCPUs, summing to 3.2 min.", "Our DFT code, r²SCAN+U single point, 14 runs (spin-polarised): from 10 s (24 atoms, 96 k-points, light settings) to 1.9 min (24 atoms, 420 k-points) on 16 vCPUs, summing to 6.1 min.", "Our DFT code, r²SCAN+U search for the lowest filling of the orbitals, 3 runs (12 atoms, 3×3×3 k-mesh, spin-polarised, light settings): 10 to 29 s each on 4 vCPUs, summing to 51 s.", "Our DFT code, r²SCAN+U relaxation, 2 runs (12 atoms, spin-polarised): 24 s (192 k-points, 7 steps) and 93 s (360 k-points, 8 steps) on 16 vCPUs.", "Our DFT code, r²SCAN+U single point with band energies, 2 runs (12 atoms, 840 k-points, spin-polarised): 28 s (bands at 59 k-points) and 59 s (bands at 631 k-points) on 16 vCPUs (AMD EPYC).", "Our DFT code, r²SCAN+U single point with density of states (12 atoms, 192 k-points, 1,536-point k-mesh for the density of states, spin-polarised): 21 s on 16 vCPUs (AMD EPYC).", "Our DFT code, r²SCAN+U+SOC single point with density of states (12 atoms, 192 k-points, 1,536-point k-mesh for the density of states): 82 s on 16 vCPUs (AMD EPYC).", "Together these used 3.3 vCPU-hours."]}}